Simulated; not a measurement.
{"formula": "Sr4GaMoO8", "space_group": "Cmmm", "property": "refractive index and optical absorption", "method": {"name": "r²SCAN+U by independent particles, moved to HSE06's gap, without excitons, local fields, phonons or spin–orbit coupling", "program": "dft", "known_error": "We have no test on magnets, and in our tests on 54 other crystals with direct gaps over 1.2 eV, it missed the refractive index measured below the gap by 3% on average."}, "notes": ["Those differ slightly, which adds to the error of any difference between the runs, and can by itself fail a check.", "In a magnet one shift for all transitions is crude, and those within an ion's own shell, which colour many such crystals, are missing.", "The onsets share the error of HSE06's gap. In our one test on a magnet of a 4d or 5d metal HSE06's gap was about 2 eV wider than the measured one, and in 44 magnetic insulators of 3d metals it missed by 0.7 eV on average.", "The remaining notes are on the crystal's structure and ground state.", "The gap in r²SCAN+U may be too narrow, but a U on Mo or W can also open a gap in a crystal that is really a metal.", "r²SCAN+U can choose the wrong magnetic order, or give one to a crystal that really has none.", "A U can give moments to a compound with one d electron that really has none, as it does the metal SrVO₃, and VO₂, whose ions really pair."], "caution": "Some of these results are doubtful; see the notes after them.", "values": {"refractive_index_at_long_wavelengths": 2.07, "electronic_permittivity": 4.29, "refractive_index_at_589_nm": 2.16, "refractive_index_at_589_nm_by_polarisation": {"along a": 2.18, "along b": 2.12, "along c": 2.17}, "birefringence_at_long_wavelengths": 0.03, "birefringence_at_589_nm": 0.059, "abbe_number": null, "onset_of_direct_absorption_at_1_per_μm_eV": 2.31, "onset_above_band_gap_eV": 0.74, "onset_of_direct_absorption_at_10_per_μm_eV": 3.55, "direct_absorption_at_589_nm_per_μm": 0.028, "efficiency_of_an_ideal_solar_cell_0.5_μm_thick_by_direct_absorption_percent": 4.0}, "structure": {"cell": {"a": 5.487, "b": 12.633, "c": 5.554}, "sites": [["Sr", "4i", 0, 0.3515, 0], ["Sr", "4j", 0, 0.1452, 0.5], ["Ga", "2a", 0, 0, 0], ["Mo", "2c", 0.5, 0, 0.5], ["O", "4i", 0, 0.1579, 0], ["O", "4j", 0, 0.3391, 0.5], ["O", "8o", 0.2549, 0, 0.2508]], "relaxed_in": "r²SCAN+U (U = 2.7 eV on Mo)", "starting_structure": "a guess, made by putting other elements into another crystal's structure, and relaxing or resizing it with learned potentials"}, "ground_state": {"method": "r²SCAN+U", "program": "dft", "energy_above_hull_meV_per_atom": 0, "magnetic_order": "antiferromagnetic"}, "notes_on_the_results": {"notes": ["Every transition is moved up by 0.39 eV, which makes the least direct gap 1.59 eV, as in HSE06. That is also its band gap, to within 0.02 eV.", "The transition across r²SCAN+U's least direct gap is forbidden or nearly so: its Kane energy 2|p|²/m is under 0.01 eV. The first transition at that point whose mean Kane energy is 1 eV or more lies 2.85 eV higher.", "Direct absorption that is under 1 per μm, but can still matter in a thick piece, begins at the least direct gap of 1.59 eV.", "Some polarisation reaches 1 per μm at 2.27 eV, but from 2.37 to 3.07 eV none does, and only at 3.12 eV do they all. By axis, it is first reached at 2.27 eV along a, 3.07 eV along b and 2.28 eV along c. In between, the strongest absorption falls back to 0.00 per μm, at 2.93 eV.", "Up to 9 eV, the mean ε₂, smoothed, has peaks of 1.9 at 4.0 eV, 3.2 at 4.9 eV and 5.0 at 8.0 eV.", "Light of 589 nm lies above the direct gap, so the index there is the real part of a complex one, which we haven't tested and which can change fast with the wavelength. The mean index rises by 0.0709 from 656 to 486 nm, for an Abbe number of 16.3, which doesn't count, since the crystal absorbs at or near those wavelengths.", "Sunlight (AM1.5G) offers 26.6 mA/cm² above the band gap of 1.57 eV, of which a film 500 nm thick on a mirror, with no reflection at its front, absorbs 3.6. With only the radiative loss of a perfect absorber with that gap, a film's efficiency would be 4.0%.", "A weaker band lies below the main absorption, and the onset at 1 per μm may be either's.", "HSE06 can hold up moments and open a false gap in a compound of a 4d or 5d metal that is really a metal, as many ruthenates and molybdates are."]}, "run_times": {"this_property": ["HSE06 single point with band energies (28 atoms, 24 k-points, bands at 1 k-point, spin-polarised): 75 s on 16 vCPUs (AMD EPYC).", "PBEsol+U single point, 2 runs (28 atoms, 16 k-points, spin-polarised): 13 to 17 s each on 4 vCPUs (AMD EPYC).", "PBEsol+U search for the lowest filling of the orbitals (28 atoms, 16 k-points, spin-polarised, light settings): 65 s on 4 vCPUs (AMD EPYC).", "HSE06 single point with band energies (28 atoms, 24 k-points, bands at 1 k-point, spin-polarised): 4.9 min on 16 vCPUs (AMD EPYC).", "r²SCAN+U single point with independent-particle optics, 2 runs (28 atoms, 135 k-points, spin-polarised): 53 s (1 k-point for the optics, 86 empty bands) and 26 min (133 empty bands) on 16 vCPUs (AMD EPYC).", "Together these used 9.0 vCPU-hours."]}}